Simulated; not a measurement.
{"step": "Ir(CH2CHCH2)* + O* → Ir* + CH2CH(CH2)O*", "face": "Ir(100)", "about": "Part of a network of reactions for the thermal atomic layer deposition of Ir on itself. The slab was cut from the crystal at rev-vdW-DF2's lattice (a = 3.859 Å), and is 7.7 Å thick, with its lowest 60% of atoms held. In rev-vdW-DF2 its surface energy is 22% above that of the lowest face that was tried, (111). In rev-vdW-DF2's tests of this slab with Cl, CO and an adatom, a finer k-mesh than the energies' moved an energy of adsorption by up to 0.009 eV (0.5%), a wider cell (where the site was the same) by 0.02 eV (0.9%), and more held layers by 0.06 eV (3.3%), where the percentages are of those energies' mean size. This face is as it was cut. A real clean Ir(100) takes on a denser, nearly hexagonal top layer, which many adsorbates undo, and which wasn't calculated.", "method": "Plane-wave PAW DFT in our DFT code. rev-vdW-DF2 made the structures and vibrations, from starts that learned potentials proposed, and r²SCAN+rVV10, optB88-vdW and RPBE are single points on those structures. optB88-vdW is close kin to rev-vdW-DF2, so their agreement shows little, and RPBE has no dispersion, so it binds large fragments too weakly. A star marks what is adsorbed. Each fragment is alone in its cell on a clean face, where a film that grows is crowded and rough. Energies are electronic, with no zero-point energy unless they say so. The slab is Ir80, with its lowest 48 atoms held, in a cell of 1.19 nm² by 25 Å, with a dipole correction. Its k-mesh is 2×2 shifted for structures and 3×3 shifted for energies, which are extrapolated from a Gaussian smearing of 0.2 eV. Each energy had a search for lower electronic states. rev-vdW-DF2's also tested for a magnet, and the other methods have spin only where it found one. Wavenumbers are with the slab held still, so by the reduced mass the stretch of a bond to one of its atoms is too low, by up to about half where that atom is much the lighter. Reactants and products are each at their lowest found, and apart, from runs that aren't among those timed here. Atoms count as bonded within 1.22 times the sum of their covalent radii plus 0.1 Å, and hollows of different stacking aren't told apart.", "search": "The learned potential PET-MAD began 32 scans, and refined the lowest. Another learned potential climbed from 32 copies of the lowest tops. DFT tried 1 of the lowest paths, and a lower one may exist. Moves between sites and conformers are taken to be faster than the step. One calculator jumped between all these structures, which is the likely cause of any warning on its trajectory's energy.", "known_errors": ["Against 15 barriers of small molecules on Ru, Rh, Ir and NiAl, derived from measurements (three are those of functionals that match molecular beams, one of them RPBE), the mean absolute error was 0.41 eV (46% of the mean size) in rev-vdW-DF2, 0.50 (55%) in r²SCAN+rVV10, 0.35 (39%) in optB88-vdW and 0.16 (18%) in RPBE. On average rev-vdW-DF2 put the 7 from the gas 0.56 eV (77%) too low, the 5 splittings on the surface 0.29 eV (31%) too low and the 3 recombinations 0.28 eV (22%) too high. In rev-vdW-DF2, 29 differences between them of over 0.2 eV (0.87 on average) were 58% off, and 86% had the right sign. So rev-vdW-DF2 missed our pass mark (0.2 eV and 25%, with differences under 50% off and 85% right in sign). RPBE met it. Trends between faces are barely tested. No measured case had a halogen, a precursor or a large ligand, or was on Mo or a silicide.", "In all 26 whole reactions that were checked against tabulated enthalpies (of metal halides, carbonyls and RuO₄), all four methods put the way from the gaseous precursor to the film too far uphill, by a mean 1.6 to 1.9 eV a molecule (47% to 57% of the mean size). Their spread doesn't show this error, and how it's shared among the steps is unknown.", "A random 162 steps were searched again on PET-MAD alone, about three times as hard and from another seed. In rev-vdW-DF2 its top was over 0.1 eV lower (about 14% of a typical barrier) in 24, and that much higher in 11. Only 10 of the lower ones were converged saddles that lead to the products, and those were at most 0.5 eV lower.", "As a test of the program alone, VASP made r²SCAN+rVV10 single points on the same structures for 1099 steps of smaller fragments without spin. Its barriers differed from our DFT code's by a mean 0.004 eV (0.6% of their mean size), and by at most 0.03."], "outcome": "The top is a saddle that was converged on DFT's forces, with a negative curvature along its mode. DFT relaxations from its two sides gave the structures before and after it. Those could stop at 0.05 eV/Å, so either may be a shelf and no true minimum. It's the highest point of a path of several stages, not all of which DFT followed. The Ir–C distance is already 2.59 Å in the minimum before this saddle, which is past what counts as a bond. ", "top_above_the_reactants_eV": {"rev-vdW-DF2": 1.27, "r²SCAN+rVV10": 1.33, "optB88-vdW": 1.28, "RPBE": 1.47, "range": "0.20 eV, 15% of their mean size (0.06 eV without RPBE)"}, "reaction_energy_eV": {"rev-vdW-DF2": 0.22, "r²SCAN+rVV10": 0.24, "optB88-vdW": 0.21, "RPBE": 0.35, "range": "0.14 eV, 55% of their mean size (0.03 eV without RPBE)", "signs": "agree"}, "rates": {"about": "By transition-state theory, at kT/h over the highest in free energy of the top and the two sides, with no tunnelling, diffusion or count of equivalent paths. Where two fragments meet, a constant is per site, and is to be multiplied by both coverages. The adsorbate's atoms vibrate harmonically on a rigid slab, with imaginary modes and those under 50 cm⁻¹ raised to that, which understates the entropy of what is loosely bound.", "°C": [200, 300, 400], "forward": {"rev-vdW-DF2_zero_point_change_to_the_top_eV": -0.04, "rev-vdW-DF2_prefactor_over_the_top_at_300_°C_per_s": "3.3e+12", "log10_rate_constant_per_s": {"rev-vdW-DF2": [-0.6, 1.7, 3.3], "r²SCAN+rVV10": [-1.2, 1.2, 2.9], "optB88-vdW": [-0.7, 1.6, 3.3], "RPBE": [-2.7, 0.0, 1.8], "range": [2.1, 1.7, 1.5], "range_without_RPBE": [0.6, 0.5, 0.4]}}, "backward": {"rev-vdW-DF2_zero_point_change_to_the_top_eV": -0.12, "rev-vdW-DF2_prefactor_over_the_top_at_300_°C_per_s": "1.8e+13", "log10_rate_constant_per_s": {"rev-vdW-DF2": [3.3, 5.1, 6.4], "r²SCAN+rVV10": [2.9, 4.8, 6.1], "optB88-vdW": [3.1, 5.0, 6.3], "RPBE": [2.6, 4.5, 5.9], "range": [0.7, 0.6, 0.5], "range_without_RPBE": [0.4, 0.3, 0.3]}}}, "in_rev-vdW-DF2": {"apart": {"Ir(CH2CHCH2)*": "Ir to 4 Ir; C to 1 Ir (×2)", "O*": "O to 2 Ir", "Ir*": "Ir to 4 Ir", "CH2CH(CH2)O*": "C to 1 Ir (×2); O to 2 Ir"}, "along_the_path": {"before": {"eV_against_the_top_on_the_structures_mesh": -0.91, "parting_Ir1–C2_Å": 2.59, "forming_C5–O10_Å": 3.04, "bonded": "Ir to 4 Ir; C to 1 Ir (×3); O to 2 Ir"}, "top": {"eV_against_the_top_on_the_structures_mesh": 0.0, "parting_Ir1–C2_Å": 2.49, "forming_C5–O10_Å": 2.14, "bonded": "Ir to 4 Ir; C to 1 Ir (×2); O to 2 Ir"}, "after": {"eV_against_the_top_on_the_structures_mesh": -0.73, "parting_Ir1–C2_Å": 2.66, "forming_C5–O10_Å": 1.46, "bonded": "Ir to 4 Ir; C to 1 Ir (×2); O to 2 Ir"}}, "at_the_top": {"bonds_to_the_slab_Å": {"Ir1–Ir(s)": [2.5, 2.53, 2.57, 2.6], "C2–Ir(s)": [2.15], "C7–Ir(s)": [2.16], "O10–Ir(s)": [1.96, 1.99]}, "own_bonds_Å": {"Ir1–C2": 2.49, "C2–H4": 1.17, "C2–C5": 1.46, "C5–C7": 1.44}, "bader_charge_e": -0.76, "bader_charges_e": {"Ir1": -0.03, "C2": -0.15, "C5": 0.09, "C7": -0.13, "O10": -0.77}, "work_function_eV": {"clean": 5.81, "with_it": 4.97}, "d_band_centre_of_the_bonded_atoms_when_clean_eV": -2.02, "largest_move_of_a_slab_atom_Å": 0.15, "wavenumbers_cm-1": "304i 87 105 135 150 172 200 349 376 393 434 438 498 621 703 844 946 963 1043 1127 1155 1176 1295 1341 1394 2214 2878 3011 3039 3057", "structure_Å": "Ir1 0.00 0.00 1.69; C2 -1.48 1.92 2.25; H3 -0.73 2.65 2.57; H4 -1.29 0.95 2.86; C5 -2.84 2.34 2.59; H6 -2.96 3.10 3.36; C7 -3.98 1.54 2.21; H8 -4.93 1.83 2.67; H9 -3.77 0.46 2.34; O10 -2.79 4.14 1.44; Ir(s) 1.38 -1.31 0.07; Ir(s) 1.36 1.47 0.04; Ir(s) -1.41 -1.30 0.05; Ir(s) -1.40 1.50 0.14; Ir(s) -4.15 1.44 0.06; Ir(s) -4.21 4.21 0.08; Ir(s) -1.34 4.23 0.08"}}, "run_times": ["a search for a fragment's poses with the learned potential PET-MAD (89 atoms): 839 s on 16 vCPUs (Intel Xeon).", "a search for a step's saddles with the learned potential PET-MAD (90 atoms): 2,371 s on 16 vCPUs (Intel Xeon).", "rev-vdW-DF2 search for a saddle and its ends in our DFT code, with the learned potential PET-MAD choosing the steps, 2 runs (90 atoms): 1,308 to 2,988 s each on 16 vCPUs (Intel Xeon).", "rev-vdW-DF2 relaxation of a slab in our DFT code (80 atoms): 58 s on 16 vCPUs (Intel Xeon).", "rev-vdW-DF2 single point on a slab in our DFT code, with a search for lower electronic states, 3 runs (80 to 90 atoms): 29 to 641 s each on 16 vCPUs (AMD EPYC).", "r²SCAN+rVV10 single point on a slab in our DFT code, with a search for lower electronic states, 2 runs (80 to 90 atoms): 193 to 224 s each on 16 vCPUs (AMD EPYC).", "optB88-vdW single point on a slab in our DFT code, with a search for lower electronic states, 2 runs (80 to 90 atoms): 49 to 79 s each on 16 vCPUs (AMD EPYC).", "RPBE single point on a slab in our DFT code, with a search for lower electronic states, 2 runs (80 to 90 atoms): 56 to 290 s each on 16 vCPUs (AMD EPYC, Intel Xeon).", "searches for saddles and their ends with a learned potential, and not DFT (90 atoms): 12 s on one shared H100.", "rev-vdW-DF2 force constants of an adsorbate by finite differences in our DFT code, 2 runs (90 atoms): 602 to 1,183 s each on 16 vCPUs (AMD EPYC)."]}